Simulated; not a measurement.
{"formula": "Cs2Cu3HfF12", "space_group": "R-3m", "property": "phonon spectrum", "method": {"name": "harmonic phonons by finite displacements in r²SCAN", "program": "Our DFT code for the forces and phonopy 4.13 for the interpolation, with our own scripts for the force constants and sums", "known_error": "In our tests of r²SCAN, 11 of 136 crystals with a measured structure had an imaginary mode, and in 7 crystals whose lowest mode was at 20i to 73i cm⁻¹, VASP's lay within 9 cm⁻¹ of it."}, "notes": ["The force constants are from frozen waves at 6 distinct wavevectors, on a superlattice that is at least 14 Å across.", "Its magnetic state has less symmetry than its space group, as has any distortion that comes with it, which can split modes, and where it makes two kinds of one named point, the softer is listed.", "The LO–TO splitting is from Born charges and ε∞ found by perturbation theory in our DFT code with PBEsol+U, on the crystal as relaxed in PBEsol+U, with a U of 7 eV on Cu, so the longitudinal modes and the highest frequency are less sure than the rest.", "The optical frequencies at Γ are without the shift of the longitudinal modes.", "The zone's boundary is listed only where a wave doubles the cell.", "The forces are those of its calculated ferrimagnetic order at 0 K.", "The dispersion's lines are in the reciprocal axes of the conventional cell, and run from Γ up to the wave that doubles the primitive cell. A point with * is interpolated, which is least sure for the lowest branches, and can make a real mode imaginary. At ζ = 0 the longitudinal modes have their shift for that direction. The moments make some equivalent directions unlike. Each line is only one of those, and its indices don't say which.", "A negative frequency is an imaginary one.", "Wavevectors q are in the reciprocal axes of the conventional cell.", "The values leave out spin–orbit coupling.", "The remaining notes are on the crystal's structure and ground state.", "r²SCAN can choose the wrong magnetic order, or give one to a crystal that really has none."], "caution": "Some of these results are doubtful; see the notes after them.", "values": {"has_imaginary_modes": true, "most_imaginary_frequency_cm-1": -27, "most_imaginary_at": "q = (0, 1/2, 1)", "highest_frequency_cm-1": 600, "optical_frequencies_at_gamma_cm-1": [37, 37, 38, 39, 39, 40, 52, 64, 65, 77, 80, 96, 97, 109, 109, 122, 124, 126, 126, 131, 153, 164, 166, 167, 200, 202, 207, 213, 216, 218, 219, 236, 238, 251, 268, 330, 351, 358, 390, 396, 474, 475, 476, 477, 478, 533, 546, 553, 556, 572, 590], "highest_longitudinal_frequency_at_gamma_cm-1": 596, "frequencies_at_zone_boundary_cm-1": {"q = (0, 1/2, 1)": [-27, -7, 32, 33, 38, 40, 43, 45, 48, 67, 72, 74, 85, 88, 97, 98, 101, 114, 120, 123, 135, 141, 148, 148, 152, 168, 170, 191, 197, 206, 213, 225, 231, 236, 240, 257, 259, 292, 316, 324, 338, 397, 435, 462, 471, 472, 487, 489, 491, 557, 559, 585, 586, 596], "q = (1/2, 0, 1/2)": [18, 28, 32, 35, 38, 39, 43, 48, 55, 56, 58, 72, 85, 91, 94, 104, 112, 113, 120, 124, 131, 135, 142, 152, 159, 167, 168, 170, 186, 211, 221, 228, 230, 235, 244, 253, 259, 292, 319, 323, 338, 396, 437, 464, 471, 478, 484, 488, 491, 547, 557, 585, 591, 599], "q = (0, 0, 3/2)": [28, 32, 32, 32, 32, 38, 44, 44, 46, 46, 54, 74, 76, 82, 82, 89, 94, 122, 122, 124, 126, 138, 139, 164, 166, 167, 200, 202, 211, 212, 213, 220, 223, 230, 232, 233, 254, 269, 327, 358, 362, 390, 396, 462, 464, 487, 488, 521, 534, 546, 554, 557, 572, 591]}, "dispersion_cm-1": {"(ζ, 0, 0)": {"ζ = 0": [0, 0, 0, 37, 37, 39, 39, 40, 52, 60, 64, 65, 77, 80, 96, 97, 109, 109, 122, 124, 126, 131, 133, 153, 164, 167, 171, 201, 204, 207, 213, 216, 219, 227, 236, 238, 251, 268, 330, 351, 358, 393, 401, 474, 476, 477, 478, 496, 542, 553, 556, 570, 590, 590], "ζ = 3/4*": [13, 29, 33, 35, 36, 42, 43, 44, 51, 52, 63, 69, 78, 83, 96, 98, 108, 115, 117, 124, 131, 135, 144, 146, 164, 166, 183, 188, 202, 213, 217, 221, 231, 232, 239, 247, 256, 269, 323, 344, 357, 394, 405, 467, 474, 476, 484, 498, 517, 548, 557, 578, 585, 591], "ζ = 3/2": [-27, -7, 32, 33, 38, 40, 43, 45, 48, 67, 72, 74, 85, 88, 97, 98, 101, 114, 120, 123, 135, 141, 148, 148, 152, 168, 170, 191, 197, 206, 213, 225, 231, 236, 240, 257, 259, 292, 316, 324, 338, 397, 435, 462, 471, 472, 487, 489, 491, 557, 559, 585, 586, 596]}, "(ζ, ζ, 0)": {"ζ = 0": [0, 0, 0, 37, 37, 39, 39, 40, 52, 60, 64, 65, 77, 80, 96, 97, 109, 109, 122, 124, 126, 131, 133, 153, 164, 167, 172, 200, 204, 207, 213, 216, 219, 226, 236, 238, 251, 268, 330, 351, 358, 395, 399, 474, 476, 477, 478, 495, 546, 553, 556, 569, 587, 590], "ζ = 1/3*": [2, 28, 32, 36, 37, 41, 42, 46, 50, 57, 71, 75, 85, 94, 96, 100, 111, 112, 123, 123, 132, 135, 141, 143, 147, 163, 177, 187, 204, 213, 220, 226, 232, 238, 239, 244, 249, 313, 314, 324, 326, 389, 458, 460, 475, 477, 479, 496, 497, 503, 582, 585, 593, 596], "ζ = 1/2": [-27, 4, 32, 32, 38, 40, 44, 45, 47, 68, 72, 74, 83, 88, 97, 98, 100, 113, 123, 123, 135, 140, 145, 151, 152, 165, 172, 194, 201, 202, 212, 227, 231, 237, 239, 260, 260, 291, 314, 322, 333, 400, 423, 466, 476, 478, 488, 490, 490, 545, 563, 586, 592, 597]}, "(0, 0, ζ)": {"ζ = 0": [0, 0, 0, 37, 38, 38, 39, 40, 49, 52, 64, 65, 77, 80, 96, 97, 109, 109, 122, 124, 126, 126, 131, 163, 166, 167, 200, 202, 207, 209, 213, 218, 219, 236, 238, 245, 251, 268, 330, 358, 362, 390, 396, 475, 475, 477, 478, 519, 533, 546, 553, 556, 572, 590], "ζ = 3/4*": [20, 20, 33, 34, 36, 36, 40, 40, 51, 57, 57, 60, 72, 74, 95, 95, 110, 111, 115, 125, 127, 135, 135, 163, 166, 166, 200, 202, 210, 214, 215, 215, 217, 234, 236, 239, 253, 268, 328, 358, 362, 390, 396, 466, 467, 484, 485, 520, 533, 546, 554, 557, 572, 591], "ζ = 3/2": [28, 32, 32, 32, 32, 38, 44, 44, 46, 46, 54, 74, 76, 82, 82, 89, 94, 122, 122, 124, 126, 138, 139, 164, 166, 167, 200, 202, 211, 212, 213, 220, 223, 230, 232, 233, 254, 269, 327, 358, 362, 390, 396, 462, 464, 487, 488, 521, 534, 546, 554, 557, 572, 591]}}, "density_of_states": {"bin_width_cm-1": 40, "percent_of_modes": [10, 12, 12, 11, 6, 12, 5, 2, 4, 2, 1, 5, 6, 2, 7], "percent_imaginary": 0.6}, "mean_frequency_cm-1": null, "zero_point_energy_meV_per_atom": null, "vibrational_entropy_J_per_K_mol_atoms": null, "isochoric_heat_capacity_J_per_K_mol_atoms": null}, "structure": {"cell": {"a": 7.13, "c": 20.55}, "sites": [["Cs", "6c", 0, 0, 0.3955], ["Cu", "9d", 0.5, 0, 0.5], ["Hf", "3a", 0, 0, 0], ["F", "18h", 0.1299, 0.8701, 0.1806], ["F", "18h", 0.1348, 0.8652, 0.9458]], "relaxed_in": "r²SCAN", "starting_structure": "a calculated one from the Materials Cloud three-dimensional crystals database, as copied in the data set Massive Atomic Diversity"}, "ground_state": {"method": "r²SCAN", "program": "our DFT code", "energy_above_hull_meV_per_atom": 1, "magnetic_order": "ferrimagnetic", "kind_of_order_is_decided_in_this_method": false}, "notes_on_the_results": {"notes": ["There are imaginary modes at 2 of the 6 wavevectors that were calculated. The lowest calculated mode is 27i cm⁻¹ at q = (0, 1/2, 1). It has 89% of its kinetic energy on F and 10% on Cu, and moves the atoms mostly perpendicular to c. F moves furthest. So the crystal would distort at 0 K, unless zero-point motion prevents it. Heat can make such a structure stable, which harmonic phonons can't show.", "The sums over the modes don't count as values, since they need every mode to be real. With every imaginary mode, which is 0.6% of all, taken as a real one of the same size, the sums over the zone give a mean frequency of 232 cm⁻¹, a zero-point energy of 43.1 meV per atom, and at 298 K an entropy of 33.2 and a heat capacity of 21.7 J/(K·mol of atoms). The lowest gap in the spectrum runs from 362 to 389 cm⁻¹.", "The remaining notes are on the crystal's structure and ground state.", "The magnetic order is undecided, since the lowest states are too close to rank with confidence.", "The gap depends on the order: in r²SCAN and on the same k-points, another state, with opposed spins and no net moment, has a gap that is 0.17 eV wider.", "A non-collinear magnetic order, of which none was calculated, is likely to be lower.", "In its magnetic order, a distortion shifts atoms by up to 0.02 Å, which is averaged out in the structure that is given.", "Without a U, the gap in r²SCAN of a compound with moments on an open d shell can be several times too narrow."]}, "run_times": {"this_property": ["Our DFT code, r²SCAN single point, 147 runs (spin-polarised): from 22 s (18 atoms, 128 k-points) to 1.9 min (36 atoms, 64 k-points) on 16 vCPUs (AMD EPYC), summing to 2.9 h.", "Our DFT code, PBEsol+U single point, 4 runs (18 atoms, spin-polarised): from 14 s (3×3×3 k-mesh, light settings) to 23 s (36 k-points) on 4 vCPUs (AMD EPYC), summing to 71 s.", "Our DFT code, PBEsol+U single point (18 atoms, 135 k-points, spin-polarised): 16 s on 16 vCPUs (AMD EPYC).", "Our DFT code, PBEsol+U search for the lowest filling of the orbitals, 2 runs (18 atoms, 2×2×2 k-mesh, spin-polarised, light settings): 10 to 33 s each on 4 vCPUs (AMD EPYC).", "Our DFT code, PBEsol+U relaxation (18 atoms, 36 k-points, spin-polarised, 6 steps): 15 s on 16 vCPUs (AMD EPYC).", "Our DFT code, PBEsol+U single point with band energies, 2 runs (18 atoms, 135 k-points, spin-polarised): 17 s (bands at 21 k-points) and 29 s (bands at 77 k-points) on 16 vCPUs (AMD EPYC).", "Our DFT code, PBEsol+U DFPT permittivity and Born charges with their ground state (18 atoms, 36 k-points, further k-points of its own for the field's response, spin-polarised): 42 s on 16 vCPUs (AMD EPYC).", "phonopy, phonon spectrum and thermal properties from given force constants (18 atoms): 7 s on 4 vCPUs (AMD EPYC).", "phonopy, phonon density of states from given force constants (18 atoms): 3 s on 4 vCPUs (AMD EPYC).", "phonopy, phonon dispersion from given force constants (18 atoms): 2 s on 4 vCPUs (AMD EPYC).", "Together these used 47 vCPU-hours."]}}